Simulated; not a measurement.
{"formula": "CdAl4As4Se", "space_group": "R3m", "property": "point defect", "of": {"defect": "Li on Cd's site"}, "method": {"name": "r²SCAN supercell at one k-point, searched from several starting structures in PBEsol, corrected for its size, and set against HSE06's band edges", "program": "VASP 6.6.1, with our DFT code for the band edges and the permittivity, and pydefect 0.10.1 for the correction", "known_error": "Twenty-four acceptors' levels were 0.26 eV from measured ones on average, and mostly too deep, and localised holes were up to 0.8 eV too deep; formation energies were 0.5 eV off for Schottky and Frenkel pairs, nearly all in halides, and a like calculation of neutral oxygen vacancies was 0.8 eV off."}, "notes": ["Charges from +1 to −1 were calculated, in a supercell of 70 atoms whose images lie 10.7 Å apart. There, at one mean-value k-point, away from Γ, VASP relaxed eight defect structures with PBEsol, and then, with r²SCAN, the best at each charge that the defect held. A relaxation stops, often at its first step in the second functional, once it is predicted to gain under 4 meV more in the first or 8 meV in the second, and that gain is counted. One that runs out of steps may have up to 50 meV left. The size correction (after Kumagai and Oba) uses a static permittivity of 10.2 to 10.5 by axis.", "Only the nearest neighbours are listed, so longer bonds may be left out.", "The remaining notes are on the crystal's structure and ground state.", "The gap in r²SCAN is typically 20 to 30% too narrow, by our tests."], "caution": "Some of these results are doubtful; see the notes after them.", "values": {"host_band_gap_eV": 2.24, "stable_charges": [0, -1], "further_charges_may_be_stable": true, "transition_levels": [{"charges": "0/-1", "above_valence_band_eV": 0.38, "below_conduction_band_eV": 1.86, "kind": "hole localised at the defect"}], "formation_energy_with_fermi_level_at_valence_band_top_eV": {"0": 0.94, "-1": 1.32}, "formation_energy_with_fermi_level_in_mid_gap_eV": 0.2, "growth_for_these_energies": {"favours_the_defect": "most", "chemical_potentials_from_elements_at_0_K_eV": {"Li": -1.59, "Cd": -0.42}, "in_equilibrium_with": ["the phases into which the crystal would decompose, in its place", "solid AlAs from the Materials Project", "solid CdSe from the Materials Project", "solid CdAs₂ from the Materials Project", "solid Li₂Se from the Materials Project", "solid LiCd₂AlSe₄ from Alexandria"]}, "unpaired_electrons": {"0": 1, "-1": 0}, "capture_of_a_carrier": {"charge_before": 0, "captures": "electron", "zero_phonon_line_eV": 1.86, "relaxation_energy_eV": 0.5, "mean_phonon_energy_meV": 28, "huang_rhys_factor": 17.7, "classical_barrier_to_nonradiative_capture_eV": 0.93, "emission_peak_if_radiative_eV": 1.37, "emission_width_at_300_K_eV": 0.4}}, "structure": {"cell": {"a": 4.05, "c": 50.354}, "sites": [["Cd", "3a", 0, 0, 0], ["Al", "3a", 0, 0, 0.1964], ["Al", "3a", 0, 0, 0.4], ["Al", "3a", 0, 0, 0.5944], ["Al", "3a", 0, 0, 0.7982], ["As", "3a", 0, 0, 0.0512], ["As", "3a", 0, 0, 0.2455], ["As", "3a", 0, 0, 0.4491], ["As", "3a", 0, 0, 0.8473], ["Se", "3a", 0, 0, 0.642]], "relaxed_in": "r²SCAN", "starting_structure": "a calculated one, made by putting other elements into a structure from the Materials Project or the Crystallography Open Database and relaxing it with the learned potential PET-OMat"}, "ground_state": {"method": "r²SCAN", "program": "our DFT code", "energy_above_hull_meV_per_atom": 11, "magnetic_order": "none"}, "notes_on_the_results": {"notes": ["Aligned by the mean electrostatic potential, HSE06's valence-band top lies 0.24 eV below r²SCAN's, and its conduction-band bottom 0.07 eV above r²SCAN's, whose gap is 1.93 eV with the supercell's settings. Unless it is said below, a deep level stays put while those edges move, so its depth changes by that edge's shift.", "At the level (0/−1) the hole is localised on a single As (one with 3 Al and 1 Li neighbours). Its energy is taken from the orbital that it empties, in the distorted cell with that orbital filled, since r²SCAN would spread it out, and moves with the valence-band top from r²SCAN to HSE06. It isn't known whether the defect can turn positive, since no starting structure put a second hole into the first one's distortion.", "At a charge of −1, it has 3 Se at 2.47 Å and 1 As at 2.53 Å, where Cd had 1 As at 2.58 Å and 3 Se at 2.65 Å. At a charge of 0 the defect has the localised hole. 61% of its orbital is on one As, with 12% in all on two more As nearby. The first As's 3 bonds to Al, of 2.44 Å, lengthen by 0.03 Å, and its bond to Li, of 2.53 Å, lengthens by 0.48 Å. The As moves 0.38 Å relative to those neighbours.", "These energies put the crystal 11 meV per atom above its competing phases of other formulas, which is within the functional's error, so it is taken as level with them, which narrows the chemical potentials' range or fixes them.", "At a charge of 0 the defect can capture an electron from the conduction-band bottom, which frees 1.86 eV. The atoms then move, by 3.8 amu^½ Å in mass-weighted distance, and give 0.50 eV to phonons, so the emission peaks at 1.37 eV. Of that relaxation, 0.03 eV is the correction for the cell's size, mostly for the ions' polarisation beyond it. The motion and its forces are only those within the cell. By the forces that set off that motion, the phonons' mean energy is 28 meV, and so the Huang–Rhys factor is 18. That makes the band 0.28 eV wide at half its height in the cold, and 0.40 eV at 300 K. The two states' parabolas cross 0.93 eV up, which is the classical barrier to capture without light. Any error in HSE06's gap passes into these energies. Stiff modes rule the phonons' mean energy, so the Huang–Rhys factor is a lower bound. In our tests in GaN, this method's emission peaks were 0.15 to 0.9 eV too low.", "With the Fermi level less than 0.92 eV below the conduction-band bottom its energy is below zero, so it would form until it had pushed the Fermi level back."]}, "run_times": {"this_property": ["Our DFT code, r²SCAN single point (10 atoms, 49 k-points): 10 s on 4 vCPUs (AMD EPYC).", "Our DFT code, HSE06 single point with band energies (10 atoms, 49 k-points, bands at 1 k-point): 46 s on 16 vCPUs (AMD EPYC).", "Our DFT code, r²SCAN single point with band energies (10 atoms, 100 k-points, bands at 4 k-points): 12 s on 4 vCPUs (AMD EPYC).", "Our DFT code, r²SCAN DFPT Γ-point phonons, permittivity and Born charges with their ground state (10 atoms, 100 k-points, 675-point k-mesh for the density and further k-points of its own for the field's response): 54 s on 16 vCPUs (AMD EPYC).", "pydefect, finite-size charge corrections, 11 runs: 2 to 3 s each on 4 vCPUs, summing to 27 s.", "Its runs, timed or not, include those on the perfect crystal, and any on an element, but not those behind its hull of competing phases."]}}